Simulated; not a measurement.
{"formula": "Bi2SbS4Br", "space_group": "C2/m", "property": "spin–orbit splittings at the band edges", "method": {"name": "r²SCAN with spin–orbit coupling", "program": "dft", "known_error": "In our tests on 11 semiconductors with no atom heavier than tellurium, r²SCAN's split-off energies were typically 5% under the measured ones (in Carrier and Wei, arXiv:cond-mat/0403409), while its gaps are usually too narrow, and its spin splittings have had only one test against measurement (Sakano et al., arXiv:1205.3005)."}, "notes": ["The bands, and so the gap, were made self-consistent with spin–orbit coupling, with no atom moved.", "The remaining notes are on the crystal's structure and ground state.", "Without spin–orbit coupling, the gap in r²SCAN+rVV10 of a compound of Pb, Bi or Po can be far wider than the real one, as it is in PbTe and Bi₂Te₃.", "With spin–orbit coupling a gap in r²SCAN+rVV10 is usually too narrow, so it needn't be nearer the real one than the gap without."], "values": {"r²SCAN_gap_without_the_coupling_eV": 0.36, "r²SCAN_gap_with_the_coupling_eV": 0.0}, "structure": {"cell": {"a": 12.74, "b": 3.976, "c": 8.444, "beta": 113.22}, "sites": [["Bi", "4i", 0.2082, 0, 0.7216], ["Sb", "2a", 0, 0, 0], ["S", "4i", 0.1648, 0, 0.3273], ["S", "4i", 0.369, 0, 0.0551], ["Br", "2d", 0, 0.5, 0.5]], "relaxed_in": "r²SCAN+rVV10", "starting_structure": "a calculated one, made by putting other elements into a structure from the Materials Project or the Crystallography Open Database and relaxing it with the learned potential PET-OMat"}, "ground_state": {"method": "r²SCAN+rVV10", "program": "dft", "energy_above_hull_meV_per_atom": 29, "magnetic_order": "none"}, "notes_on_the_results": {"notes": ["With the coupling any gap is under 0.05 eV in this functional, so there are no band edges to tell of.", "HSE06 with the coupling keeps a gap, of 0.26 eV."]}, "run_times": {"this_property": ["r²SCAN single point, 2 runs (8 atoms): 8 s (60 k-points) and 17 s (225 k-points) on 4 vCPUs (Intel Xeon).", "r²SCAN single point with band energies (8 atoms, 120 k-points, bands at 227 k-points): 11 s on 16 vCPUs (Intel Xeon).", "r²SCAN single point with band energies, 2 runs (8 atoms, 120 k-points): 13 s (bands at 15 k-points) and 16 s (bands at 37 k-points) on 4 vCPUs (Intel Xeon).", "r²SCAN+SOC single point with band energies (8 atoms, 108 k-points, with a search for the band edges over many further k-points): 10 s on 16 vCPUs (AMD EPYC).", "Together these used 9.2 vCPU-minutes."]}}